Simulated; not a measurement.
{"formula": "Ta7Mo5", "space_group": "Cmmm", "property": "relaxed structure and formation energy", "method": {"name": "r²SCAN", "program": "dft", "known_error": "On alloys and other crystals with few anions or none in our tests, it missed measured formation enthalpies by 0.05 eV per atom and volumes by 1.5% on average. Its competing phases and elements may have used any of our builds. Put on one zero, their energies agreed within 0.13 meV per atom in nine of ten, but about one magnetic run in fifty ended in another state."}, "notes": ["A learned potential took the relaxation's first steps, and DFT finished it. No distortion of lower symmetry was looked for, except any that an order of spins or orbitals brings, so the crystal may be unstable against one.", "The values with spin–orbit coupling rest on a further run, with no atom moved. All the others leave it out.", "The hull is built from a list of measured and predicted phases of these elements, in the same method. Most of those were relaxed by a learned potential and then loosely by DFT, which in a few left the potential's cell as it was.", "In our tests the cohesive energies of 22 transition metals missed by 0.4 eV per atom on average, and a compound carries its elements' errors in proportion.", "The states at the Fermi level are averaged over about 0.1 eV.", "A label such as Ta1 counts that element's sites, in the structure's order.", "The formation energy is relative to bcc Ta and bcc Mo.", "Our list of phases has no other structure of this formula, so none was compared."], "structure": {"cell": {"a": 6.486, "b": 19.466, "c": 3.214}, "sites": [["Ta", "2a", 0, 0, 0], ["Ta", "4i", 0, 0.1701, 0], ["Ta", "8q", 0.2399, 0.4162, 0.5], ["Mo", "2b", 0.5, 0, 0], ["Mo", "4f", 0.25, 0.25, 0.5], ["Mo", "4i", 0, 0.3303, 0]], "relaxed_in": "r²SCAN", "before_relaxation": {"source": "a calculated one from the Alexandria database", "space_group": "Cmmm", "cell": {"a": 6.525, "b": 19.481, "c": 3.228}, "sites": [["Ta", "2a", 0, 0, 0], ["Ta", "4i", 0, 0.17, 0], ["Ta", "8q", 0.2409, 0.416, 0.5], ["Mo", "2b", 0.5, 0, 0], ["Mo", "4f", 0.25, 0.25, 0.5], ["Mo", "4i", 0, 0.3308, 0]]}}, "values": {"formation_energy_eV_per_atom": -0.122, "energy_above_hull_meV_per_atom": 59, "cohesive_energy_eV_per_atom": 7.11, "band_gap_eV": 0.0, "states_at_fermi_level_per_eV_per_atom": 0.77, "unenhanced_sommerfeld_coefficient_mJ_per_K2_per_mol_of_atoms": 1.81, "density_g_per_cm3": 14.29, "volume_Å3_per_atom": 16.91, "magnetic_order": "none", "formation_energy_with_spin_orbit_eV_per_atom": -0.126, "band_gap_with_spin_orbit_eV": 0.0, "states_at_fermi_level_with_spin_orbit_per_eV_per_atom": 0.78, "dimensions_of_bonding": 3, "is_polar": false, "nearest_neighbours_Å": {"Ta–Mo": 2.76, "Mo–Mo": 2.77, "Ta–Ta": 2.84}, "neighbours": {"Ta1": "12 Ta (8 at 2.84, 2 at 3.21 and 2 at 3.31 Å) and 2 Mo at 3.24 Å", "Ta2": "7 Mo (4 at 2.76, 1 at 3.12 and 2 at 3.24 Å) and 7 Ta (4 at 2.87, 2 at 3.21 and 1 at 3.31 Å)", "Ta3": "5 Mo (2 at 2.77, 2 at 2.79 and 1 at 3.24 Å) and 9 Ta at 2.84 to 3.37 Å", "Mo1": "10 Ta (8 at 2.77 and 2 at 3.24 Å) and 4 Mo (2 at 3.21 and 2 at 3.30 Å)", "Mo2": "6 Ta (4 at 2.76 and 2 at 3.24 Å) and 8 Mo (4 at 2.77, 2 at 3.21 and 2 at 3.24 Å)", "Mo3": "7 Mo (4 at 2.77, 2 at 3.21 and 1 at 3.30 Å) and 7 Ta (4 at 2.79, 1 at 3.12 and 2 at 3.24 Å)"}, "lowest_mixture_of_other_formulas": [{"formula": "Ta3Mo2", "space_group": "R-3m", "share_of_atoms": 0.833, "formation_energy_eV_per_atom": -0.177, "structure_is_from": "Alexandria"}, {"formula": "TaMo", "space_group": "Pm-3m", "share_of_atoms": 0.167, "formation_energy_eV_per_atom": -0.199, "structure_is_from": "OQMD"}], "energy_above_that_mixture_meV_per_atom": 59}, "notes_on_the_results": {"notes": ["The relaxed crystal is itself among the listed phases, one from Alexandria.", "No lower state came from starting with parallel or opposed spins."]}, "run_times": {"relaxation_and_ground_state": ["The learned potential PET-MAD, first guess at the structure, which DFT may not use (12 atoms): 15 s on 4 vCPUs (Intel Xeon).", "r²SCAN single point, 14 runs (12 atoms): from 13 s to 45 s (both of those: 168 k-points, spin-polarised, light settings) on 4 vCPUs, summing to 5.7 min.", "r²SCAN relaxation, 2 runs (12 atoms): 25 s (192 k-points, 6 steps) and 53 s (432 k-points, 5 steps) on 4 vCPUs (Intel Xeon).", "r²SCAN single point with band energies (12 atoms, 216 k-points, bands at 204 k-points): 47 s on 4 vCPUs (Intel Xeon 6975P-C).", "r²SCAN single point with density of states (12 atoms, 135 k-points, 1,080-point k-mesh for the density of states): 75 s on 4 vCPUs (AMD EPYC 7R43).", "r²SCAN+SOC single point with density of states (12 atoms, 135 k-points, 1,080-point k-mesh for the density of states): 4 s on one H100 GPU.", "Together these used 37 vCPU-minutes and 4 s of an H100."]}}